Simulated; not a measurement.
{"property": "core-level binding energies and their shifts (XPS)", "surface": "bare RuAl(110)", "species": "SiI4 (silicon tetraiodide), after a reaction on the surface. It is split into ISi (bonded to the surface's Ru) and 3 × I (bonded to the surface's Ru). Within the adsorbate 3 I–Si bonds opened.", "structure_from": "r²SCAN+rVV10 in our DFT code relaxed it, after a search with a learned potential. That search was for the whole adsorbate and met this product on the way, so other products may lie lower, and the barrier to it wasn't calculated. In that functional it lies at -7.06 eV from the clean slab and the free adsorbate.", "series": ["Core levels of the products of the adsorption of the compounds SiX4 on bare RuAl(110), changing the ligands", "Core levels of the products of the adsorption of the compounds MI4 on bare RuAl(110), changing the central atom M", "Core levels of the products of the adsorption of SiI4 on bare silicides and aluminides, changing the compound"], "slab": "The slab was cut from the bulk crystal, with 4 atomic layers. The lowest 2 are held at the bulk's places. Here its cell has 32 Ru, 32 Al, Si and 4 I in all, on 1.00 nm², which makes 1.00 of the added species per nm².", "definition": "A binding energy is the energy that takes one electron out of that atom's core shell, with the other electrons relaxed and the nuclei held, as in the main line of an X-ray photoelectron spectrum (XPS). It counts from the Fermi level. For a shift from a gas, the clean face's work function is added. A shift is this line less the other, so that a positive one is a higher binding energy. Its initial-state part is the change in the depth of the shell's Kohn–Sham level without a hole, and its final-state part is the rest, which is negative where the hole is better screened. Satellites, multiplets and vibrations are left out.", "method": "Plane-wave PAW DFT in VASP 6.6.1, in r²SCAN, RPBE and PBEsol, all on that one structure, with a cutoff of 450 eV, real-space projectors, Gaussian smearing of 0.15 eV, a Γ-centred 3×3 mesh, and the Coulomb kernel cut off across the vacuum. The PAW files are Ru, Al_GW, Si_GW and I. Each energy is the difference of two self-consistent total energies, with and without the hole (ΔSCF). The hole is spherical and has no spin, and the rest of the core is frozen. The runs have no spin. The electron goes to the Fermi level. Our own classical correction, for a charge and its mirror image with the calculated dipole, takes out the repulsion of the hole's periodic images. Charges are Bader's, from critic2, and count the hole's own. They're only a rough guide to a shift, since a hole makes its atom's basin swell, and the border between two atoms of one element moves easily. So a species' gain of Bader electrons overstates what the hole draws from the slab, most of all where its atom is bonded to the surface. A bond here is a distance within about 0.4 Å of the sum of two covalent radii.", "scale": "The calculation gives only differences, so each functional is made to match one measured line of each element, which no shift depends on: Si 2p3/2 at 107.1 eV in SiH4 gas (our estimate from the 107.3 eV that Ozaki et al., 2016 give for Si 2p, which we take for the doublet's centre); I 3d5/2 at 627.56 eV in HI gas (as given by Beach, 1985); Ru 3d5/2 at 280 eV from the Fermi level in ruthenium (as given by the X-Ray Data Booklet); Al 2p3/2 at 72.7 eV from the Fermi level in aluminium (as given by Preobrajenski et al., 2021).", "known_errors": "Our lab check was on faces of metals, clean and with atoms or small molecules. r²SCAN missed 19 measured shifts of the substrate's own top atoms by 0.07 eV on average, or 20% of their mean size (RPBE by 0.06 eV and PBEsol by 0.06 eV), and by 0.1 at most, and had the right sign in 15 of the 15 of 0.2 eV or more. It missed 34 binding energies by 0.20 eV on average, or 0.05% (RPBE by 0.26 eV and PBEsol by 0.27 eV), and by 0.7 at most. In a change of those from one species or surface to another it missed by 0.29 eV, or 23% of the changes' mean size. That met our own marks. It had no case like this one, with such a species on this sort of substrate, so these values' errors may be larger. The scale of Ru and Al is set in a metallic crystal, and carries over to other materials less well. On such scales r²SCAN's binding energies of gases were off from measurements by -0.1 to +0.1 eV for Sn, -1.2 to -0.3 eV for Ti, -1.1 to -0.3 eV for Cr, +0.3 to +0.4 eV for Fe and +0.2 to +0.9 eV for Co (at most 0.3%), and no other element was tested. A distance between such a line and another element's has that error too, and shifts between like compounds should be surer. On the molecules by which we chose the PAW files, r²SCAN's shifts differed on average from those of all-electron PySCF, whose whole core relaxes, by 0.18 eV for Si (7%; 6 molecules; 0.11 eV in the final-state part alone), 0.05 eV for I (1%; 3 molecules; 0.32 eV in the final-state part alone), 0.34 eV for Ru (5%; 3 molecules; 0.07 eV in the final-state part alone) and 0.15 eV for Al (6%; 6 molecules; 0.09 eV in the final-state part alone). In tests on Al, Cu or Ru, a line moved by 0.02 eV on average and 0.07 at most with the holes twice as far apart, at the same coverage (6 holes, in PBEsol); by 0.01 eV on average and 0.02 at most with a finer k-mesh (6 holes, in PBEsol); by 0.04 eV on average and 0.14 at most with a cutoff of 600 eV and exact projectors (6 holes, in r²SCAN). At the top of a tall species the holes' distance moved one by 0.11 eV. No thicker slab of a metal was tested. No shift of a surface species from a free molecule was checked against measurements, and such a one also has the error of the face's vacuum level. The lines are for this coverage, and include the field of the species in the other cells. In three PBEsol tests outside metals, a quarter of the coverage moved a line by 0.14 to 0.37 eV, or 14 to 27% of the species' change to the vacuum level. A line also depends on its structure: bonds 0.02 Å shorter moved one molecule's Hf 4f by 0.22 eV.", "substrate": {"about": "Its own lines are of a hole in a supercell of 128 atoms of the bulk crystal, at the slab's calculated lattice. The scales' crystals have lattices of their own, so even a pure metal's line can differ a little from the one that sets its scale.", "binding_energy_eV": {"Ru 3d5/2": {"r²SCAN": 278.67, "RPBE": 278.71, "PBEsol": 278.68}, "Al 2p3/2": {"r²SCAN": 71.62, "RPBE": 71.71, "PBEsol": 71.67}}, "clean_face's_work_function_eV": {"r²SCAN": 4.75, "RPBE": 4.58, "PBEsol": 4.8}, "work_function_with_the_species_in_r²SCAN_eV": 4.62}, "lines": [{"line": "Si 2p3/2", "atom": "Si1", "which_is": "Si in ISi, bonded to I, and to 2 Ru of the surface", "atoms_like_it_with_itself": 1, "bond_lengths_ang": {"I": [2.45], "surface Ru": [2.21, 2.3]}, "height_over_the_clean_face's_outermost_heavy_atom_ang": 1.8, "binding_energy_eV": {"r²SCAN": 99.56, "RPBE": 99.61, "PBEsol": 99.74}, "shifts": [{"from": "free SiI4's Si bonded to 4 I", "eV": {"r²SCAN": -4.49, "RPBE": -4.32, "PBEsol": -4.17}, "initial-state_part_in_r²SCAN_eV": -2.01, "final-state_part_in_r²SCAN_eV": -2.48}], "in_r²SCAN": {"bader_charge_without_and_with_the_hole_e": [0.93, -0.19], "species'_gain_of_bader_electrons_with_the_hole": 1.74, "correction_for_the_hole's_images_already_included_eV": 0.0}}, {"line": "I 3d5/2", "atom": "I2", "which_is": "I, bonded to 2 Ru of the surface", "atoms_like_it_with_itself": 3, "bond_lengths_ang": {"surface Ru": [2.69, 2.69]}, "height_over_the_clean_face's_outermost_heavy_atom_ang": 2.3, "binding_energy_eV": {"r²SCAN": 619.6, "RPBE": 619.66, "PBEsol": 619.67}, "shifts": [{"from": "free SiI4's I bonded to Si", "eV": {"r²SCAN": -2.16, "RPBE": -2.18, "PBEsol": -2.04}, "initial-state_part_in_r²SCAN_eV": 0.53, "final-state_part_in_r²SCAN_eV": -2.69}], "in_r²SCAN": {"bader_charge_without_and_with_the_hole_e": [-0.28, 0.01], "species'_gain_of_bader_electrons_with_the_hole": 0.81, "range_of_the_like_atoms'_initial-state_shifts_from_this_one_eV": [-0.13, 0.0], "correction_for_the_hole's_images_already_included_eV": 0.0}}, {"line": "I 3d5/2", "atom": "I3", "which_is": "I in ISi, bonded to Si", "atoms_like_it_with_itself": 1, "bond_lengths_ang": {"Si": [2.45]}, "height_over_the_clean_face's_outermost_heavy_atom_ang": 4.2, "doubt": "The hole draws much of an electron from the slab, although it lies over 4 Å above the surface. That state may be weak in a spectrum, whose main line would then lie higher.", "binding_energy_eV": {"r²SCAN": 619.62, "RPBE": 619.66, "PBEsol": 619.66}, "shifts": [{"from": "free SiI4's I bonded to Si", "eV": {"r²SCAN": -2.15, "RPBE": -2.18, "PBEsol": -2.05}, "initial-state_part_in_r²SCAN_eV": -0.04, "final-state_part_in_r²SCAN_eV": -2.11}], "in_r²SCAN": {"bader_charge_without_and_with_the_hole_e": [-0.52, 0.0], "species'_gain_of_bader_electrons_with_the_hole": 0.96, "correction_for_the_hole's_images_already_included_eV": -0.04}}, {"line": "Ru 3d5/2", "atom": "Ru4", "which_is": "surface Ru bonded to 6 Al and 4 Ru, and to Si and I of the species", "atoms_like_it_with_itself": 1, "bond_lengths_ang": {"Al": [2.6, 2.6, 2.6, 2.61, 2.76, 2.79], "Ru": [2.98, 3.04, 3.14, 3.15], "species Si": [2.3], "species I": [2.72]}, "height_over_the_clean_face's_outermost_heavy_atom_ang": 0.3, "binding_energy_eV": {"r²SCAN": 279.09, "RPBE": 279.1, "PBEsol": 279.07}, "shifts": [{"from": "the substrate's own line", "eV": {"r²SCAN": 0.42, "RPBE": 0.4, "PBEsol": 0.39}, "initial-state_part_in_r²SCAN_eV": 0.38, "final-state_part_in_r²SCAN_eV": 0.04}], "in_r²SCAN": {"bader_charge_without_and_with_the_hole_e": [-1.67, -1.53], "correction_for_the_hole's_images_already_included_eV": 0.0}}, {"line": "Ru 3d5/2", "atom": "Ru5", "which_is": "surface Ru bonded to 6 Al and 4 Ru, and to I of the species", "atoms_like_it_with_itself": 5, "bond_lengths_ang": {"Al": [2.53, 2.58, 2.61, 2.62, 2.62, 2.62], "Ru": [2.87, 3.0, 3.01, 3.07], "species I": [2.69]}, "height_over_the_clean_face's_outermost_heavy_atom_ang": 0.1, "binding_energy_eV": {"r²SCAN": 278.75, "RPBE": 278.78, "PBEsol": 278.76}, "shifts": [{"from": "the substrate's own line", "eV": {"r²SCAN": 0.09, "RPBE": 0.07, "PBEsol": 0.08}, "initial-state_part_in_r²SCAN_eV": 0.22, "final-state_part_in_r²SCAN_eV": -0.13}], "in_r²SCAN": {"bader_charge_without_and_with_the_hole_e": [-1.63, -1.5], "range_of_the_like_atoms'_initial-state_shifts_from_this_one_eV": [-0.09, 0.03], "correction_for_the_hole's_images_already_included_eV": 0.0}}, {"line": "Ru 3d5/2", "atom": "Ru6", "which_is": "surface Ru bonded to 6 Al and 4 Ru, and to Si of the species", "atoms_like_it_with_itself": 1, "bond_lengths_ang": {"Al": [2.54, 2.54, 2.57, 2.59, 2.59, 2.6], "Ru": [2.96, 2.96, 2.97, 3.04], "species Si": [2.21]}, "height_over_the_clean_face's_outermost_heavy_atom_ang": 0.0, "binding_energy_eV": {"r²SCAN": 278.83, "RPBE": 278.86, "PBEsol": 278.81}, "shifts": [{"from": "the substrate's own line", "eV": {"r²SCAN": 0.16, "RPBE": 0.15, "PBEsol": 0.13}, "initial-state_part_in_r²SCAN_eV": 0.06, "final-state_part_in_r²SCAN_eV": 0.1}], "in_r²SCAN": {"bader_charge_without_and_with_the_hole_e": [-2.17, -1.98], "correction_for_the_hole's_images_already_included_eV": 0.0}}], "agreement_of_the_functionals": {"shifts_whose_sign_they_agree_on": 5, "shifts_whose_sign_they_disagree_on": 0, "other_shifts_within_0.1_eV_of_zero_in_one_or_more": 1, "their_mean_span": "0.11 eV, or 7% of the shifts' mean size"}, "clean_face's_top_atoms'_binding_energies_in_r²SCAN_eV": ["Ru bonded to 6 Al and 4 Ru, 0.0 Å deep: 278.53", "Ru bonded to 8 Al and 6 Ru, 2.1 Å deep: 278.81"], "structure": {"about": "In Å, with z along the outward normal. The atoms with lines are numbered, and the rest of the species and the slab's nearest atoms follow.", "cell_ang": [[11.907, 0.0, 0.0], [-5.954, 8.42, 0.0], [0.0, 0.0, 21.0]], "atoms": ["Si1 0.00 0.00 0.00", "I2 0.19 4.11 0.50", "I3 -0.16 -0.01 2.44", "Ru4 1.74 0.01 -1.51", "Ru5 -1.32 4.22 -1.72", "Ru6 -1.29 -0.01 -1.80", "I 0.19 -4.16 0.50", "I 3.46 0.05 0.60", "Al -2.75 6.30 -1.81", "Al -2.76 -2.08 -1.76", "Al -2.76 2.07 -1.75", "Al 0.24 0.00 -3.86", "Al 0.24 -2.10 -1.82", "Al 0.22 2.10 -1.82", "Al -2.78 0.00 -3.92", "Al 3.21 2.13 -1.81", "Al 0.22 4.21 -3.83", "Al -2.76 4.21 -3.92", "Al 0.21 6.33 -1.83", "Ru 4.71 0.00 -1.73", "Ru -1.31 -4.21 -1.73", "Ru 1.75 4.23 -1.70", "Ru 1.76 -4.23 -1.69", "Al 3.21 0.00 -3.85", "Ru -1.27 -2.12 -3.87", "Ru -1.27 2.11 -3.87", "Ru -4.26 -0.01 -1.83", "Ru -1.27 6.31 -3.89", "Ru 1.71 2.10 -3.86", "Ru 1.71 -2.10 -3.86", "Al 6.17 2.08 -1.83"]}, "run_times": ["the ground state of a slab in VASP, in PBEsol and then RPBE and then r²SCAN (69 atoms): 1,362 s on 16 vCPUs (Intel Xeon).", "a core hole of a slab in VASP, in PBEsol and then RPBE and then r²SCAN, 6 runs (69 atoms): 912 to 1,753 s each on 16 vCPUs (AMD EPYC, Intel Xeon)."]}